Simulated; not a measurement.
{"formula": "Mn2Pd4Cu3", "space_group": "C2/m", "property": "altermagnetism and spin splitting", "method": {"name": "r²SCAN", "program": "dft", "known_error": "Its classing of a given order agreed with a second analysis for all 137 antiferromagnets in our tests, so it is as sure as the calculated order and structure."}, "notes": ["The remaining notes are on the crystal's structure and ground state.", "r²SCAN can give a metal moments that are too large, or that the real one lacks, and can choose the wrong order."], "values": {"is_altermagnet": false, "largest_spin_moment_within_a_sphere_μB": 4.08}, "structure": {"cell": {"a": 8.292, "b": 3.879, "c": 8.019, "beta": 106.29}, "sites": [["Mn", "4i", 0.3257, 0, 0.7758], ["Pd", "4i", 0.0137, 0, 0.3374], ["Pd", "4i", 0.3372, 0, 0.1133], ["Cu", "2a", 0, 0, 0], ["Cu", "4i", 0.3396, 0, 0.449]], "relaxed_in": "r²SCAN", "starting_structure": "a calculated one from the Alexandria database"}, "ground_state": {"method": "r²SCAN", "program": "dft", "energy_above_hull_meV_per_atom": 29, "magnetic_order": "antiferromagnetic"}, "notes_on_the_results": {"notes": ["In the calculated order, spins are parallel out to 3.93 Å, and opposed in all of the Mn–Mn pairs at 4.56 Å and in all at 4.58 Å. The real crystal's pattern can be another.", "It isn't an altermagnet, since a translation takes one spin's atoms to the other's, which makes the two spins' bands the same at every k-point. None of the orders that were searched is one."]}}